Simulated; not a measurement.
{"formula": "TiPd3Zn2", "space_group": "P4/mmm", "property": "plasma frequency and Fermi velocity", "method": {"name": "r²SCAN", "program": "The DFT code and BoltzTraP2 26.3.1", "known_error": "In our tests on 28 metals, its plasma frequencies missed the measured ones by 13% in the median and were mostly too high, most of all in the magnets Fe and FeSn, at 1.7 and 2.6 times the measured."}, "notes": ["BoltzTraP2 interpolated the bands from 1445 irreducible k-points. The sums over the Fermi surface are at 300 K, without spin–orbit coupling. The plasma frequency is Drude's, unscreened. All electrons are taken to have one mean free path λ, which isn't calculated. Correlations that make electrons heavier are left out.", "These are the figures of the magnetic order that is given, and can change much with that order.", "The remaining notes are on the crystal's structure and ground state.", "r²SCAN can give a metal moments that are too large, or that the real one lacks, and can choose the wrong order."], "caution": "The crystal's structure or ground state is in some doubt; see the notes after the results.", "values": {"plasma_frequency_eV": 4.7, "rms_fermi_velocity_1e5_m_per_s": 5.78, "resistivity_times_mean_free_path_1e-16_ohm_m2": 14.1, "lowest_plasma_frequency_eV": 4.47, "highest_plasma_frequency_eV": 5.14, "resistivity_times_mean_free_path_along_best_axis_1e-16_ohm_m2": 13.9, "resistivity_times_mean_free_path_along_worst_axis_1e-16_ohm_m2": 14.2, "spin_polarisation_of_current_percent": 2}, "structure": {"cell": {"a": 2.879, "c": 10.441}, "sites": [["Ti", "1a", 0, 0, 0], ["Pd", "1d", 0.5, 0.5, 0.5], ["Pd", "2h", 0.5, 0.5, 0.1788], ["Zn", "2g", 0, 0, 0.34]], "relaxed_in": "r²SCAN", "starting_structure": "a calculated one from the Alexandria database"}, "ground_state": {"method": "r²SCAN", "program": "dft", "energy_above_hull_meV_per_atom": 25, "magnetic_order": "ferromagnetic", "kind_of_order_is_decided_in_this_method": false}, "notes_on_the_results": {"notes": ["The plasma frequency is 4.47 eV in the ab plane and 5.14 along c, with a root mean square of 4.70.", "The resistivity times λ is 14.2 × 10⁻¹⁶ Ω m² in the ab plane and 13.9 along c, with a harmonic mean of 14.1.", "The mean plasma frequency is 3.36 eV for the majority spin and 3.29 eV for the minority spin, which add in squares. In these sums the two spins have 0.24 and 0.12 states per eV and atom, with root-mean-square velocities of 5.06 and 6.99 × 10⁵ m/s. With one relaxation time, the current's spin polarisation is 2%, in favour of the majority spin.", "The remaining notes are on the crystal's structure and ground state.", "The magnetic order is undecided, since the lowest states are too close to rank with confidence."]}, "run_times": {"this_property": ["r²SCAN single point with band energies (6 atoms, 1,152 k-points, bands at 90 k-points, spin-polarised): 54 s on 4 vCPUs (Intel Xeon).", "r²SCAN single point with band energies, 7 runs (6 atoms, 1,152 k-points, spin-polarised): from 14 s (bands at 320 k-points) to 29 s (bands at 722 k-points) on 16 vCPUs (Intel Xeon), summing to 2.7 min.", "BoltzTraP2, band interpolation and Boltzmann transport, 4 runs (6 atoms): from 10 s (13 bands, 90 irreducible k-points) to 28 s (14 bands, 1,445 irreducible k-points) on 4 vCPUs (AMD EPYC), summing to 66 s.", "Together these used 51 vCPU-minutes."]}}